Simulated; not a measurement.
{"formula": "SrZrO3", "space_group": "P4/mbm", "property": "spin–orbit splittings at the band edges", "method": {"name": "r²SCAN with spin–orbit coupling", "program": "dft", "known_error": "In our tests on 11 semiconductors with no atom heavier than tellurium, r²SCAN's split-off energies were typically 5% under the measured ones (in Carrier and Wei, arXiv:cond-mat/0403409), while its gaps are usually too narrow, and its spin splittings have had only one test against measurement (Sakano et al., arXiv:1205.3005)."}, "notes": ["The bands, and so the gap, were made self-consistent with spin–orbit coupling, with no atom moved.", "The crystal has an inversion, which with time reversal keeps every level twofold, so no band's spins are split.", "The remaining notes are on the crystal's structure and ground state.", "The gap in r²SCAN is typically 20 to 30% too narrow, by our tests."], "values": {"r²SCAN_gap_without_the_coupling_eV": 3.84, "r²SCAN_gap_with_the_coupling_eV": 3.81, "valence_top_at": "Z", "conduction_bottom_at": "Γ", "valence_spin_splitting_meV": 0, "valence_spin_splitting_coefficient_α_eV_Å": 0, "conduction_spin_splitting_meV": 0, "conduction_spin_splitting_coefficient_α_eV_Å": 0}, "structure": {"cell": {"a": 5.775, "c": 4.185}, "sites": [["Sr", "2c", 0, 0.5, 0.5], ["Zr", "2a", 0, 0, 0], ["O", "2b", 0, 0, 0.5], ["O", "4g", 0.1941, 0.6941, 0]], "relaxed_in": "r²SCAN", "starting_structure": "a calculated one from the Materials Project"}, "ground_state": {"method": "r²SCAN", "program": "dft", "energy_above_hull_meV_per_atom": 17, "magnetic_order": "none"}, "notes_on_the_results": {"notes": ["Without the coupling, neither edge is a threefold level that lies clear of the other bands, so no split-off energy is given.", "The remaining notes are on the crystal's structure and ground state.", "The crystal lies 17 meV per atom above another structure of this formula, a measured one (COD 1528398) in space group Pnma."]}, "run_times": {"this_property": ["r²SCAN+SOC single point with band energies (10 atoms, 72 k-points, with a search for the band edges over many further k-points): 9 s on 16 vCPUs (AMD EPYC)."]}}